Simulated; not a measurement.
{"formula": "Ba3InGaGe2", "space_group": "Imm2", "property": "electric field gradients and quadrupole couplings", "method": {"name": "r²SCAN", "program": "dft", "known_error": "In our tests on 74 crystals, 83 quadrupole couplings of various elements lay typically 10% from the measured ones, and within 25% four times in five, though small ones can be far off."}, "notes": ["The gradients are for atoms at rest. Vzz is the tensor's principal value of largest size. A coupling is the size of eQVzz/h, for the isotope's tabulated quadrupole moment Q (Stone, IAEA, INDC(NDS)-0833, 2021). A site's number counts its element's sites in the structure's order.", "Spin–orbit coupling is left out, which can move the gradients at and beside In. In our tests it moved some heavy elements' by next to nothing, and Bi's in Bi₂Se₃ by over half."], "caution": "Some of these results are doubtful; see the notes after them.", "structure": {"cell": {"a": 4.428, "b": 5.134, "c": 20.288}, "sites": [["Ba", "2a", 0, 0, 0], ["Ba", "2a", 0, 0, 0.3674], ["Ba", "2b", 0, 0.5, 0.6781], ["In", "2b", 0, 0.5, 0.2449], ["Ga", "2b", 0, 0.5, 0.1147], ["Ge", "2a", 0, 0, 0.5462], ["Ge", "2a", 0, 0, 0.8229]], "relaxed_in": "r²SCAN", "starting_structure": "a calculated one from the Open Quantum Materials Database"}, "values": {"sites": {"Ba1": {"Vzz_1e21_V_per_m2": -1.04, "asymmetry": 0.27, "isotope": "137Ba", "quadrupole_coupling_size_MHz": 5.93, "highest_NQR_line_MHz": 3.0}, "Ba2": {"Vzz_1e21_V_per_m2": -0.94, "asymmetry": 0.67, "isotope": "137Ba", "quadrupole_coupling_size_MHz": 5.34, "highest_NQR_line_MHz": 2.86}, "Ba3": {"Vzz_1e21_V_per_m2": 5.2, "asymmetry": 0.87, "isotope": "137Ba", "quadrupole_coupling_size_MHz": 29.7, "highest_NQR_line_MHz": 16.6}, "In": {"Vzz_1e21_V_per_m2": -4.72, "asymmetry": 0.52, "isotope": "115In", "quadrupole_coupling_size_MHz": 88.2, "highest_NQR_line_MHz": 14.4}, "Ga": {"Vzz_1e21_V_per_m2": -1.23, "asymmetry": 0.33, "Vzz_axis": "along c (towards a neighbouring In)", "isotope": "69Ga", "quadrupole_coupling_size_MHz": 5.08, "highest_NQR_line_MHz": 2.59}, "Ge1": {"Vzz_1e21_V_per_m2": 6.67, "asymmetry": 0.93, "isotope": "73Ge", "quadrupole_coupling_size_MHz": 31.6, "highest_NQR_line_MHz": 4.87}, "Ge2": {"Vzz_1e21_V_per_m2": -5.11, "asymmetry": 0.46, "isotope": "73Ge", "quadrupole_coupling_size_MHz": 24.2, "highest_NQR_line_MHz": 3.96}}}, "ground_state": {"method": "r²SCAN", "program": "dft", "energy_above_hull_meV_per_atom": 23, "magnetic_order": "none"}, "notes_on_the_results": {"notes": ["By Löwdin's projections, Ga's p orbital along the axis of Vzz holds 0.73 electrons, and the two across it 0.73 each on average. These counts move charge from anions to cations, so they compare only between sites with like neighbours, and to about 0.03 electron. In our tests an imbalance of under 0.2 electron followed the gradient poorly.", "At Ba1, Ba2, Ba3, In, Ge1 and Ge2, a coarser mesh of k-points may change the gradient by up to a quarter, or by 0.04 × 10²¹ V/m² where it is small.", "Where the asymmetry is near 1, Vzz's sign and axis say little."]}, "run_times": {"this_property": ["r²SCAN single point with electric field gradients, 2 runs (7 atoms): 23 s (1,125 k-points) and 29 s (1,728 k-points) on 16 vCPUs (AMD EPYC).", "r²SCAN single point (7 atoms, 400 k-points): 47 s on 4 vCPUs (AMD EPYC).", "Together these used 17 vCPU-minutes."]}}